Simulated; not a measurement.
{"formula": "Cs2LiVF6", "space_group": "C2/m", "property": "magnetic ground state among collinear orders", "method": {"name": "r²SCAN+U (U = 1 eV on V)", "program": "dft", "known_error": "On oxides and halides with a U in our tests, it told rightly whether a magnet has a net moment or is an antiferromagnet in 158 of 184, missed measured ordered moments by 0.3 μB on average, and gave an order to 10 of 11 that really have none. Its competing phases and elements may have used any of our builds. Put on one zero, their energies agreed within 0.13 meV per atom in nine of ten, but about one magnetic run in fifty ended in another state."}, "notes": ["The moments are spins alone, and a site's is that within a sphere whose radius is about 0.4 of its atom's shortest bond.", "In our tests on five chlorides and bromides, the gap in r²SCAN with a U was up to 1.5 eV too narrow. We have tested no fluoride, whose gap may be several eV too narrow.", "With a U, an order of the d orbitals can distort a crystal far more than it really does."], "caution": "Some of these results are doubtful; see the notes after them.", "structure": {"cell": {"a": 10.875, "b": 6.216, "c": 5.099, "beta": 90.23}, "sites": [["Cs", "4i", 0.333, 0, 0.2241], ["Li", "2a", 0, 0, 0], ["V", "2c", 0, 0, 0.5], ["F", "4i", 0.1399, 0, 0.745], ["F", "8j", 0.0704, 0.2118, 0.2672]], "relaxed_in": "r²SCAN+U (U = 1 eV on V)", "starting_structure": "a calculated one, made by putting other elements into a structure from the Materials Project or the Crystallography Open Database and relaxing it with the learned potential PET-OMat"}, "values": {"magnetic_order": "ferromagnetic", "kind_of_order_is_decided_in_this_method": false, "net_moment_μB_per_formula_unit": 2.0, "magnetisation_T": 0.14, "site_moments_μB": {"V": 1.52}, "list_of_orders": [{"order": "spins opposed in all of the V–V pairs at 5.10 Å, none at 6.22 Å and all at 6.26 Å", "energy_meV_per_magnetic_atom": -0.2}, {"order": "spins opposed in all of the V–V pairs at 5.10 Å, none at 6.22 Å and none at 6.26 Å", "energy_meV_per_magnetic_atom": -0.2}, {"order": "spins opposed in all of the V–V pairs at 5.10 Å, all at 6.22 Å and half at 6.26 Å", "energy_meV_per_magnetic_atom": -0.2}, {"order": "spins opposed in none of the V–V pairs at 5.10 Å, none at 6.22 Å and all at 6.26 Å", "energy_meV_per_magnetic_atom": 0.0}, {"order": "parallel spins", "energy_meV_per_magnetic_atom": 0}]}, "ground_state": {"method": "r²SCAN+U", "program": "dft", "energy_above_hull_meV_per_atom": 14}, "notes_on_the_results": {"notes": ["By their coarse meshes of k-points, the list's energies can be several meV off.", "The lowest orders that were compared lie within 1 meV per magnetic atom of each other, so in this method the crystal would order only below about 10 K, if at all, unless other pairs of spins couple more strongly.", "The crystal's structure is within 0.1 Å of space group P-3m1.", "The crystal's relaxation began in space group P-3m1 with 10 atoms in the primitive cell, and didn't keep that symmetry.", "The magnetic order is undecided, since the lowest states are too close to rank with confidence. One of them has opposed spins and no net moment, and the values are for another.", "No state is clearly lower than this one, of those found from seven collinear starts. The list's distances and energies, per V, are from rougher runs with fewer k-points, on the structure relaxed from parallel spins. With the full k-points, and relaxed only where that promised a gain, the best other state lies 0.2 meV per V lower. That is so slight that parallel spins are shown by convention. The gap depends on the order: in r²SCAN+U and on the same k-points, another state, with opposed spins and no net moment, has a gap that is 0.08 eV wider. The list leaves out further states, from 0.0 up.", "The electrons with a U may settle in several states, and this is the lowest that a search found in this cell. The orbitals with a U have less symmetry than the starting structure, and the atoms were free to follow. A run that starts from free atoms' orbitals, with high parallel spins, ends instead in a metal. That lies 46 meV per atom above the lowest state that a search of the orbitals finds, with both on a starting guess that a learned potential had relaxed and DFT hadn't."]}}